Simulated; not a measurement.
{"formula": "HfPdCuAl", "space_group": "P-6m2", "property": "relaxed structure and formation energy", "method": {"name": "r²SCAN", "program": "dft", "known_error": "On alloys and other crystals with few anions or none in our tests, it missed measured formation enthalpies by 0.05 eV per atom and volumes by 1.5% on average. Its competing phases and elements may have used any of our builds. Put on one zero, their energies agreed within 0.13 meV per atom in nine of ten, but about one magnetic run in fifty ended in another state."}, "notes": ["A learned potential took the relaxation's first steps, and DFT finished it. No distortion of lower symmetry was looked for, except any that an order of spins or orbitals brings, so the crystal may be unstable against one.", "The values with spin–orbit coupling rest on a further run, with no atom moved. All the others leave it out.", "The hull is built from a list of measured and predicted phases of these elements, in the same method. Most of those were relaxed by a learned potential and then loosely by DFT, which in a few left the potential's cell as it was.", "In our tests the cohesive energies of 22 transition metals missed by 0.4 eV per atom on average, and a compound carries its elements' errors in proportion.", "The states at the Fermi level are averaged over about 0.1 eV.", "A label such as Hf1 counts that element's sites, in the structure's order.", "The formation energy is relative to hcp Hf, fcc Pd (ferromagnetic in r²SCAN, unlike the real metal; the moments lower that metal by about 10 meV per Pd atom), fcc Cu and fcc Al.", "Our list of phases has no other structure of this formula, so none was compared."], "structure": {"cell": {"a": 4.228, "c": 8.251}, "sites": [["Hf", "1a", 0, 0, 0], ["Hf", "1d", "1/3", "2/3", 0.5], ["Pd", "2g", 0, 0, 0.3305], ["Cu", "2h", "1/3", "2/3", 0.1581], ["Al", "2i", "2/3", "1/3", 0.2309]], "relaxed_in": "r²SCAN", "before_relaxation": {"source": "a calculated one from the Open Quantum Materials Database", "space_group": "P-6m2", "cell": {"a": 4.26, "c": 8.262}, "sites": [["Hf", "1a", 0, 0, 0], ["Hf", "1d", "1/3", "2/3", 0.5], ["Pd", "2g", 0, 0, 0.3304], ["Cu", "2h", "1/3", "2/3", 0.1571], ["Al", "2i", "2/3", "1/3", 0.2348]]}}, "values": {"formation_energy_eV_per_atom": -0.594, "energy_above_hull_meV_per_atom": 22, "cohesive_energy_eV_per_atom": 5.08, "band_gap_eV": 0.0, "states_at_fermi_level_per_eV_per_atom": 0.53, "unenhanced_sommerfeld_coefficient_mJ_per_K2_per_mol_of_atoms": 1.25, "density_g_per_cm3": 9.76, "volume_Å3_per_atom": 15.97, "magnetic_order": "none", "formation_energy_with_spin_orbit_eV_per_atom": -0.594, "band_gap_with_spin_orbit_eV": 0.0, "states_at_fermi_level_with_spin_orbit_per_eV_per_atom": 0.52, "dimensions_of_bonding": 3, "is_polar": false, "nearest_neighbours_Å": {"Cu–Al": 2.51, "Pd–Al": 2.58, "Hf–Pd": 2.73}, "neighbours": {"Hf1": "2 Pd at 2.73 Å, 6 Cu at 2.77 Å and 6 Al at 3.10 Å", "Hf2": "6 Pd at 2.81 Å, 2 Cu at 2.82 Å and 6 Al at 3.30 Å", "Pd": "3 Al at 2.58 Å, 4 Hf (1 at 2.73 and 3 at 2.81 Å), 1 Pd at 2.80 Å and 3 Cu at 2.83 Å", "Cu": "3 Al at 2.51 Å, 1 Cu at 2.61 Å, 4 Hf (3 at 2.77 and 1 at 2.82 Å) and 3 Pd at 2.83 Å", "Al": "3 Cu at 2.51 Å, 3 Pd at 2.58 Å and 6 Hf (3 at 3.10 and 3 at 3.30 Å)"}, "shortest_distances_of_other_pairs_Å": {"Al–Al": 3.81}, "lowest_mixture_of_other_formulas": [{"formula": "Hf3PdCu2Al3", "space_group": "P-62m", "share_of_atoms": 0.5, "formation_energy_eV_per_atom": -0.579, "structure_is_from": "our own calculations"}, {"formula": "PdAl", "space_group": "P2_13", "share_of_atoms": 0.167, "formation_energy_eV_per_atom": -0.926, "structure_is_from": "the Materials Project"}, {"formula": "Hf2Pd3Cu", "space_group": "P4mm", "share_of_atoms": 0.167, "formation_energy_eV_per_atom": -0.7, "structure_is_from": "OQMD"}, {"formula": "HfPdCu4", "space_group": "F-43m", "share_of_atoms": 0.167, "formation_energy_eV_per_atom": -0.333, "structure_is_from": "OQMD"}], "energy_above_that_mixture_meV_per_atom": 22}, "notes_on_the_results": {"notes": ["No lower state came from starting with parallel or opposed spins."]}, "run_times": {"relaxation_and_ground_state": ["The learned potential PET-MAD, first guess at the structure, which DFT may not use (8 atoms): 10 s on 4 vCPUs (AMD EPYC).", "r²SCAN single point, 9 runs (8 atoms): from 8 s (500 k-points, light settings) to 31 s (405 k-points, spin-polarised, light settings) on 4 vCPUs (AMD EPYC), summing to 2.3 min.", "r²SCAN single point, 3 runs (16 atoms, spin-polarised, light settings): from 11 s (243 k-points) to 23 s (250 k-points) on 16 vCPUs (AMD EPYC), summing to 54 s.", "r²SCAN relaxation (8 atoms, 405 k-points, 5 steps): 13 s on 4 vCPUs (AMD EPYC).", "r²SCAN single point with band energies (8 atoms, 405 k-points, bands at 158 k-points): 25 s on 4 vCPUs (AMD EPYC).", "r²SCAN single point with density of states (8 atoms, 196 k-points, 1,568-point k-mesh for the density of states): 16 s on 4 vCPUs (AMD EPYC).", "r²SCAN+SOC single point with density of states (8 atoms, 196 k-points, 1,568-point k-mesh for the density of states): 26 s on 16 vCPUs (Intel Xeon).", "Together these used 35 vCPU-minutes."]}}